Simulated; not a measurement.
{"formula": "BaInBi4", "space_group": "F-43m", "property": "Bader charges", "method": {"name": "r²SCAN+rVV10, with Bader's analysis of the density", "program": "our DFT code", "known_error": "In our tests on over 100 crystals, our DFT code's and VASP's mean charges of an element differed by 0.01 e in the median, and by about 0.3 e at most, in perchlorates, where our DFT code's match a calculation with all the electrons."}, "notes": ["A Bader charge is not an oxidation state: in a salt it's usually smaller, and in an alloy it also counts how the atoms share the space.", "Our own script averages the atoms' charges, and gives any maximum of the density on a bond between two like atoms of a non-metal or metalloid to those atoms.", "Electrons between the atoms, as in an electride, count as an atom's unless the density has a maximum there.", "The values leave out spin–orbit coupling."], "structure": {"cell": {"a": 9.39}, "sites": [["Ba", "4a", 0, 0, 0], ["In", "4c", 0.25, 0.25, 0.25], ["Bi", "16e", 0.6237, 0.6237, 0.6237]], "relaxed_in": "r²SCAN+rVV10", "starting_structure": "a calculated one from the Alexandria database"}, "values": {"mean_charges_e": {"Ba": 1.27, "In": 0.18, "Bi": -0.36}, "mean_basin_volumes_Å3": {"Ba": 30.4, "In": 34.2, "Bi": 35.6}}, "ground_state": {"method": "r²SCAN+rVV10", "program": "our DFT code", "energy_above_hull_meV_per_atom": 125, "magnetic_order": "none"}, "run_times": {"this_property": ["Our DFT code, r²SCAN+rVV10 single point with Bader charges (6 atoms, 432 k-points): 10 s on 4 vCPUs (AMD EPYC)."]}}